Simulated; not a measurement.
{"formula": "RbNa3(NO3)4", "space_group": "R32", "property": "refractive index and optical absorption", "method": {"name": "r²SCAN by independent particles, moved to HSE06's gap, without excitons, local fields, phonons or spin–orbit coupling", "program": "dft", "known_error": "In our tests on 54 crystals with direct gaps over 1.2 eV, it missed the refractive index measured below the gap by 3% on average, while Abbe numbers were about a quarter too high, and absorption near the edge was often only half the measured."}, "notes": ["Local fields, which are strong in a molecule or a molecular ion, would lower the index most along its bonds, and can halve the birefringence.", "The nitrate ion also absorbs light near 4.1 eV, by an excitation within the ion, which a band gap leaves out (in water at 303 nm: Holliman et al., 2017, Sci. Rep. 7, 11105).", "Coordinates of k are in the reciprocal axes of the conventional cell.", "The remaining notes are on the crystal's structure and ground state.", "The gap in r²SCAN is typically 20 to 30% too narrow, by our tests."], "caution": "Some of these results are doubtful; see the notes after them.", "values": {"refractive_index_at_long_wavelengths": 1.54, "electronic_permittivity": 2.36, "refractive_index_at_589_nm": 1.55, "refractive_index_at_589_nm_by_polarisation": {"across c": 1.64, "along c": 1.36}, "birefringence_at_long_wavelengths": 0.262, "birefringence_at_589_nm": 0.281, "abbe_number": 41, "onset_of_direct_absorption_at_1_per_μm_eV": 5.65, "onset_above_band_gap_eV": 0.69, "onset_of_direct_absorption_at_10_per_μm_eV": 6.52, "direct_absorption_at_589_nm_per_μm": 0, "efficiency_of_an_ideal_solar_cell_0.5_μm_thick_by_direct_absorption_percent": 0.0}, "structure": {"cell": {"a": 10.445, "c": 8.825}, "sites": [["Rb", "3a", 0, 0, 0], ["Na", "9d", 0.5369, 0, 0], ["N", "3b", 0, 0, 0.5], ["N", "9e", 0.4632, 0, 0.5], ["O", "9e", 0.5839, 0, 0.5], ["O", "9e", 0.88, 0, 0.5], ["O", "18f", 0.0125, 0.2166, 0.8062]], "relaxed_in": "r²SCAN", "starting_structure": "a calculated one from the Alexandria database"}, "ground_state": {"method": "r²SCAN", "program": "dft", "energy_above_hull_meV_per_atom": 22, "magnetic_order": "none"}, "notes_on_the_results": {"notes": ["Every transition is moved up by 1.50 eV, which makes the least direct gap 4.96 eV, as in HSE06. That is also its band gap, to within 0.02 eV.", "The transition across r²SCAN's least direct gap, at the zone-boundary point k = (0, 1, 0.5), is forbidden or nearly so: its Kane energy 2|p|²/m is under 0.01 eV. The first transition at that point whose mean Kane energy is 1 eV or more lies 1.50 eV higher.", "Direct absorption that is under 1 per μm, but can still matter in a thick piece, begins at the least direct gap of 4.96 eV.", "Some polarisation reaches 1 per μm at 5.64 eV, but from 5.88 to 6.43 eV none does, and only at 6.63 eV do they all. By axis, it is first reached at 5.64 eV across c and 6.63 eV along c. In between, the strongest absorption falls back to 0.00 per μm, at 6.36 eV.", "Up to 12 eV, the mean ε₂, smoothed by 0.1 eV, has a peak of 7.1 at 7.2 eV.", "A weaker band lies below the main absorption, and the onset at 1 per μm may be either's.", "The onsets share the error of HSE06's gap. In our tests on crystals other than halides to which it gave 4 to 6 eV, HSE06 missed 14 measured band gaps by 0.4 eV on average, nearly always too narrow, and 28 edges of absorption by as much, either way."]}, "run_times": {"this_property": ["HSE06 single point with band energies (20 atoms, 3×3×3 k-mesh, bands at 3 k-points): 18 s on 16 vCPUs (Intel Xeon).", "r²SCAN single point with independent-particle optics (20 atoms, 80 k-points, 124 bands, k·p interpolation between the k-points): 54 s on 4 vCPUs (Intel Xeon).", "r²SCAN single point with independent-particle optics (20 atoms, 80 k-points, 1 k-point for the optics, 32 empty bands): 24 s on 4 vCPUs (Intel Xeon).", "Together these used 10 vCPU-minutes."]}}